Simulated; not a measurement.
{"formula": "KPO2NH", "space_group": "R-3", "property": "band gap", "method": {"name": "HSE06, without phonons or spin–orbit coupling, but for the values that name the coupling", "program": "dft"}, "notes": ["HSE06's band edges were sought on its k-mesh, at points where the ground state's bands lie at or near their edges, and where its own levels pointed to a narrower gap. So a place that symmetry doesn't fix is usually taken from those bands, and is only rough.", "Coordinates of k are in the reciprocal axes of the conventional cell."], "values": {"band_gap_eV": 7.14, "gap_type": "indirect", "valence_top_at": "near k = (0.3, 0.4, 0.5)", "conduction_bottom_at": "Γ", "least_direct_gap_eV": 7.17, "least_direct_gap_at": "Γ", "band_gap_with_spin_orbit_eV": 7.14}, "structure": {"cell": {"a": 12.641, "c": 10.174}, "sites": [["K", "18f", 0.0376, 0.2636, 0.0902], ["P", "18f", 0.0229, 0.1472, 0.6976], ["O", "18f", 0.029, 0.1749, 0.8411], ["O", "18f", 0.0392, 0.2437, 0.6], ["N", "18f", 0.0211, 0.1332, 0.3379], ["H", "18f", 0.0284, 0.1696, 0.43]], "relaxed_in": "r²SCAN", "starting_structure": "a calculated one from the Materials Project"}, "ground_state": {"method": "r²SCAN", "program": "dft", "energy_above_hull_meV_per_atom": 0, "band_gap_eV": 6.07, "magnetic_order": "none"}, "notes_on_the_results": {"notes": ["Spin–orbit coupling doesn't change the gap in r²SCAN on this structure, and so is taken not to change HSE06's."], "on_the_method": {"known_error": "In our tests on 19 crystals other than halides to which it gave over 6 eV, HSE06 missed the measured gap, mostly an edge of absorption, by 0.65 eV on average, and was usually too narrow."}}, "run_times": {"this_property": ["HSE06 single point with band energies (36 atoms, 3×3×3 k-mesh, bands at 4 k-points): 40 s on 16 vCPUs (AMD EPYC).", "r²SCAN+SOC single point with band energies (36 atoms, 3×3×3 k-mesh, with a search for the band edges over many further k-points): 23 s on 16 vCPUs (AMD EPYC).", "Together these used 17 vCPU-minutes.", "Of these, the runs added for a study of the band edges with spin–orbit coupling (methods run: r²SCAN+SOC) used 6.1 vCPU-minutes.", "A calculation may also rest on runs that weren't added for it."]}}